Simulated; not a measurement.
{"property": "binding energies and charge levels of a defect pair", "host": "zinc-blende GaAs", "formula": "GaAs", "space_group": "F-43m", "defect": "In on a site of Ga next to Si on a site of Ga", "symbol": "In_Ga–Si_Ga", "method": "The defects' values and the gaps are calculated by DFT, and not measured. The main ones are the hybrid HSE06's, with r²SCAN's beside them where those were obtained. The program is the DFT code, a plane-wave PAW code, at 420 eV, with one mean-value k-point in each supercell. In every functional the cell is held at r²SCAN's lattice, and the host's sites and the distances between them are r²SCAN's. At each charge r²SCAN relaxed many starts in the small cell (sites, bonds made or broken, spins and random moves), and the best of those in the main cell. HSE06 then relaxed the best few at the charges that might be stable, with further starts where a carrier might settle on one atom. In the main cell the lowest states' energies add r²SCAN's change from that k-point to a 2×2×2 mesh. Charged cells have Kumagai and Oba's correction (Phys. Rev. B 89, 195205), by our own code, with the static permittivity. Band edges are the perfect crystal's in the same functional, a hybrid's from a coarse mesh plus r²SCAN's change to a fine one, and they aren't shifted to the measured gap. As a check of the size, r²SCAN's lowest structures were relaxed again in the large cell. There is no spin–orbit coupling, dispersion term or vibrational energy. Each run's spin is collinear and fixed. Open shells with no net spin were tried only on dangling bonds in a covalent crystal, or where some moments had turned over by themselves. Holes on separate anions were mostly tried only with parallel spins, so their net spin is undecided.", "known_error": "Against 60 measured levels of pairs, most of them in Si and none a deep one in an oxide, this method's HSE06 missed by 0.09 eV on average and by at most 0.42, so close levels or spins may be in the wrong order, and 14 of the 60 came out metastable or at or beyond a band's edge. Against 18 measured binding energies HSE06 missed by 0.21 eV on average and by at most 0.74, nearly always binding too strongly. Other functionals' values weren't checked against measurements. Levels in wide-gap oxides and nitrides are probably less sure, since they move with the share of exact exchange. The large cell moved about 95% of r²SCAN's levels and bindings by 0.09 eV or less, though it tends to move a layered host's further. Searching 61 defects again, with three times the random moves, found a lower state in HSE06 for 5 of them, by 0.2 to 0.5 eV, and at 7 of 183 stable charges.", "definitions": "The two parts are nearest neighbours of their kinds of site, and an interstitial lies beside its partner or on an atom beside it. A binding energy is the separate parts' energy less the pair's, so it's positive where they attract. At a fixed charge the parts share it in the cheapest way that their counted states allow, which may leave a hole (h⁺) or an electron (e⁻) to the crystal. At a given Fermi level each has its own stable charge, and electrons come and go at that level. A neutral defect is the lowest of its neutral state and its charged ones with their carriers given to the crystal, at the band's edge or self-trapped. Each charge has the lowest sites, shape and spin that were found for it, so a level may join states on unlike sites. Levels are thermodynamic. Stable charges, structures and unlabelled values are HSE06's. A level at or just beyond an edge is of a localised state, and may lie inside the real gap, above all where HSE06's is too narrow. Another functional's values are for the same charges, from its own valence band, and may lie outside its own gap. They're left out where no such state was obtained in it, or its lowest isn't counted. A state isn't counted if a carrier has over 30% of its weight spread on the far half of the atoms, so shallow, hydrogen-like levels are missing, and such a donor or acceptor shows as charged across the gap. Nor is one in which the host breaks down at an extreme charge, by joining its anions with more holes than the parts bring or by further atoms leaving their sites, though most that have a milder charge's shape do count, as do most pairs with v_O at +2. Such states weren't searched in full. A state's energy is its cell's less the perfect cell's, with its electrons exchanged at the valence band's top and no reservoir for its atoms. Its nearest atoms are in Å from its middle. An atom's moment is the spin in its share of the cell, which can be a neighbour's dangling bond's. A small v is a vacancy.", "notes_with_values_in_HSE06_unless_they_name_another_method": [], "band_gap_eV": {"HSE06": 1.35, "r2SCAN": 0.96}, "binding_energies": {"at_fixed_charge": [{"reaction": "In_Ga(0) + Si_Ga(+1) → In_Ga–Si_Ga(+1)", "binding_eV": {"HSE06": 0.02, "r2SCAN": 0.02, "r2SCAN_in_the_large_cell": 0.02}}], "by_fermi_level_in_HSE06": [{"fermi_level": "the valence band's top", "reaction": "In_Ga(0) + Si_Ga(+1) → In_Ga–Si_Ga(+1)", "binding_eV": {"HSE06": 0.02}}, {"fermi_level": "mid-gap", "reaction": "In_Ga(0) + Si_Ga(+1) → In_Ga–Si_Ga(+1)", "binding_eV": {"HSE06": 0.02}}, {"fermi_level": "the conduction band's bottom", "reaction": "In_Ga(0) + Si_Ga(+1) → In_Ga–Si_Ga(+1)", "binding_eV": {"HSE06": 0.02}}], "between_neutral_defects_in_HSE06": {"binding_eV": {"HSE06": 0.02}, "with_their_carriers_in_the_crystal": ["In_Ga–Si_Ga(+1)", "Si_Ga(+1)"]}, "further_apart_in_r2SCAN": {"charge": 1, "about": "Some pairings beyond nearest neighbours, on the nearest pair's kinds of site, each relaxed once at its spin, with no search. A negative energy means that it's bound more strongly.", "pairings": [{"sites_apart_Å": 5.67, "energy_above_the_nearest_pair_eV": {"r2SCAN": 0.03}}]}}, "stable_charges_in_HSE06": [1], "charge_transition_levels": [], "parts_alone": {"In_Ga": {"stable_charges_in_HSE06": [0], "charge_transition_levels": []}, "Si_Ga": {"stable_charges_in_HSE06": [1], "charge_transition_levels": []}}, "states": [{"method": "HSE06, with r²SCAN's change to the finer mesh in its energy", "charge": 1, "stable_for_fermi_levels_eV": [0.0, 1.35], "net_spin_μB": 0, "structure": "One In lies on a 4-fold site of Ga, with 4 As at 2.58 to 2.62 Å. One Si lies on a 4-fold site of Ga, with 4 As at 2.37 to 2.39 Å. Those two atoms are 4.05 Å apart.", "energy_eV": {"HSE06": 1329.528}, "of_which_Kumagai_Oba_correction_eV": 0.101, "nearest_atoms": ["In -1.43 -0.02 -1.43", "Si 1.43 0.02 1.43", "As 0.10 1.46 0.10", "As 2.81 1.39 2.81", "As 2.79 -1.37 0.03", "As 0.03 -1.37 2.79", "As 0.07 -1.48 -2.93", "As -2.93 -1.48 0.07", "As -2.91 1.51 -2.91"]}], "search": {"charges_tried": [-1, 0, 1, 2, 3], "r2SCAN_relaxations_in_the_small_cell": 244, "r2SCAN_relaxations_in_the_main_cell": 12, "HSE06_relaxations": 1}, "host_crystal": {"lattice": "relaxed in r²SCAN", "primitive_cell_Å": ["2.8335 -2.8335 0.0000", "-2.8335 0.0000 -2.8333", "2.8335 2.8335 0.0000"], "atoms_Å": ["Ga 0.0000 0.0000 0.0000", "As 1.4167 -1.4167 -1.4167"], "static_permittivity_in_r2SCAN_xx_yy_zz": [13.6, 13.6, 13.6], "supercells": {"small": {"atoms": 64, "nearest_image_Å": 11.3}, "main": {"atoms": 216, "nearest_image_Å": 17.0, "matrix": [[3, 6, 3], [3, 0, 3], [3, 0, -3]], "k_point": [0.23, -0.23, -0.25]}, "large": {"atoms": 440, "nearest_image_Å": 23.7}}}, "run_times": ["search of many r²SCAN relaxations, four at a time, in the small cell, 8 runs (64 atoms): 1,163 to 5,252 s each on 16 vCPUs (AMD EPYC, Intel Xeon).", "r²SCAN relaxation, in the main cell: 72 s on 32 vCPUs (AMD EPYC).", "r²SCAN relaxation, in the main cell, 13 runs: 6 to 18 s each on one H100.", "HSE06 band edges, in the primitive cell (2 atoms): 15 s on 32 vCPUs (AMD EPYC).", "r²SCAN band edges, in the primitive cell, 2 runs (2 atoms): 6 to 25 s each on 32 vCPUs (AMD EPYC).", "HSE06 relaxation, in the main cell, 2 runs: 16 to 20 s each on one H100.", "r²SCAN single point, in the main cell on 2×2×2 k-points: 273 s on 32 vCPUs (AMD EPYC).", "r²SCAN single point, in the main cell on 2×2×2 k-points, 6 runs: 11 s each on one H100.", "r²SCAN single point, in the main cell: 5 s on one H100.", "r²SCAN relaxation, in the large cell, 2 runs: 14 to 18 s each on one H100."]}